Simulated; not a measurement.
{"formula": "Sr2CaMnO6", "space_group": "Pm", "property": "orbital make-up of the electronic states", "method": {"name": "r²SCAN+U (U = 1.7 eV on Mn), with Löwdin's projections of the states", "program": "our DFT code", "known_error": "In our tests on eleven compounds of Cr to Ni, VASP's U, which acts on other orbitals than our DFT code's, gave the d states 1 to 9 points more of the valence edge, in one made the lowest empty state another band's, and moved the d states' centre up by up to 0.4 eV and the anion's p down by up to 0.6 in the five where those were compared, while another choice of orbitals often changes a share by 10 to 60% of itself."}, "notes": ["Our DFT code projects the states on free atoms' orbitals, made orthogonal by Löwdin's method, and our own script averages over energy, so counts and shares are approximate.", "A shell's centre is the mean energy of the middle 80% of its filled states, over all its element's atoms, and its marks are the means around their 10% and 90% points. Its count includes its share of the bonds, so a formally empty shell has one too.", "What a shell has below the lowest energy that is counted, as in the 2s bands of N, O and F, is left out, so its count can be short.", "Energies are from the Fermi level, and states are counted down to −12 eV. A shell may have gaps between its marks, so its centre is a mean and needn't be a level. Weight in a distant band can pull a mark far out, and the centre too.", "The U lowers the filled states of the shell that it acts on and raises the empty ones, so these figures depend on its size.", "Densities of states are of both spins, and are converged to about 5%, except beside narrow peaks and in dips. Those at the Fermi level are averaged over about 0.1 eV, so beside a steep edge they take in its tail.", "The rest of the states lies in shells that aren't named, such as most elements' outer s, or in no orbital, as between the atoms. Most metals' empty p shells aren't projected on, so their neighbours' counts and shares take in part of that weight.", "The empty d shells of Sr and Ca are projected on for the shares, and not for the counts.", "The d shells of Sr and Ca are wide enough to take in part of the neighbours' states, so their weight at the Fermi level can be too high.", "The remaining notes are on the crystal's structure and ground state.", "r²SCAN+U can choose the wrong magnetic order, or give one to a crystal that really has none.", "With a U, an order of the d orbitals can distort a crystal far more than it really does."], "caution": "The crystal's structure or ground state is in some doubt; see the notes after the results.", "structure": {"cell": {"a": 5.671, "b": 8.235, "c": 5.735, "beta": 90.76}, "sites": [["Sr", "2c", 0, 0.2157, 0], ["Sr", "2c", 0.4965, 0.2197, 0.5072], ["Ca", "1a", 0.5013, 0, 0.0009], ["Ca", "1b", 0.0098, 0.5, 0.5353], ["Mn", "1a", 0.0026, 0, 0.5004], ["Mn", "1b", 0.5497, 0.5, 0.9882], ["O", "1a", 0.2262, 0, 0.7383], ["O", "1a", 0.2421, 0, 0.2784], ["O", "1a", 0.7673, 0, 0.7266], ["O", "1a", 0.7773, 0, 0.2638], ["O", "1b", 0.3519, 0.5, 0.2748], ["O", "1b", 0.3543, 0.5, 0.7439], ["O", "1b", 0.6034, 0.5, 0.3295], ["O", "1b", 0.8533, 0.5, 0.9017], ["O", "2c", 0.5343, 0.2742, 0.9977], ["O", "2c", 0.9917, 0.2327, 0.4896]], "relaxed_in": "r²SCAN+U (U = 1.7 eV on Mn)", "starting_structure": "a calculated one from the Open Quantum Materials Database"}, "values": {"filled_shells": {"Mn 3d": {"electrons_per_atom": 4.8, "centre_eV": -3.49, "lower_mark_eV": -5.1, "upper_mark_eV": -0.6}, "O 2p": {"electrons_per_atom": 5.0, "centre_eV": -2.06, "lower_mark_eV": -4.8, "upper_mark_eV": -0.5}}, "states_at_the_fermi_level_per_eV_per_atom": 0.43, "mean_states_per_eV_per_atom_in_ranges_from_the_fermi_level": {"−1.5 to 0 eV": 1.0, "−0.3 to 0 eV": 0.57, "0 to 0.3 eV": 0.31, "0 to 1.5 eV": 0.067}, "shares_at_the_fermi_level_percent": {"O 2p": 88, "Mn 3d": 7, "Sr 4d": 3, "Ca 3d": 1, "the rest": 2}, "states_at_the_fermi_level_per_eV_per_atom_of_its_element": {"Sr 4d": 0.058, "Ca 3d": 0.039, "Mn 3d": 0.29, "O 2p": 0.63}}, "ground_state": {"method": "r²SCAN+U", "program": "our DFT code", "energy_above_hull_meV_per_atom": 134, "magnetic_order": "ferrimagnetic"}, "notes_on_the_results": {"notes": ["Within 1.5 eV of the Fermi level the density of states, per eV and atom and averaged over about 0.1 eV, is highest (1.27) at −0.60 eV. It stays above half of that from −1.63 to −0.23 eV, which reaches beyond those 1.5 eV. Within 1.5 eV of the Fermi level it is lowest (0.000) at +1.30 eV.", "The remaining notes are on the crystal's structure and ground state.", "The crystal's relaxation began in space group Pmm2 with 20 atoms in the primitive cell, and didn't keep that symmetry.", "Against the structure on which the magnetic orders were first compared, the lowest one's relaxation strains the crystal by up to 1.2% and shifts atoms by up to 0.71 Å.", "The electrons with a U may settle in several states, and this is the lowest that a search found in this cell.", "The ground state's Fermi level lies about 0.4 eV below a gap of about 1.8 eV, with 2 holes between them for every 20 atoms.", "The crystal comes out as a metal with its U, which suits insulators: a U favours moments, and an order of charges or orbitals that would open a gap can be missed."]}, "run_times": {"this_property": ["Our DFT code, r²SCAN+U single point with density of states, 2 runs (40 atoms, 5×5×5 k-mesh, 8×8×8 k-mesh for the density of states, spin-polarised): 13 to 16 min each on 16 vCPUs (AMD EPYC).", "Of these, the runs added for the analysis of the shells (methods run: r²SCAN+U) used 3.5 vCPU-hours.", "Of these, the runs added for the analysis of the Fermi level (methods run: r²SCAN+U) used 4.2 vCPU-hours.", "A calculation may also rest on runs that weren't added for it."]}}